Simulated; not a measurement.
{"formula": "YZr2Ga4", "space_group": "I4/mmm", "property": "relaxed structure and formation energy", "method": {"name": "r²SCAN", "program": "dft", "known_error": "On alloys and other crystals with few anions or none in our tests, it missed measured formation enthalpies by 0.05 eV per atom and volumes by 1.5% on average. Its competing phases and elements may have used any of our builds. Put on one zero, their energies agreed within 0.13 meV per atom in nine of ten, but about one magnetic run in fifty ended in another state."}, "notes": ["A learned potential took the relaxation's first steps, and DFT finished it. No distortion of lower symmetry was looked for, except any that an order of spins or orbitals brings, so the crystal may be unstable against one.", "The hull is built from a list of measured and predicted phases of these elements, in the same method. Most of those were relaxed by a learned potential and then loosely by DFT, which in a few left the potential's cell as it was.", "In our tests the cohesive energies of 22 transition metals missed by 0.4 eV per atom on average, and a compound carries its elements' errors in proportion.", "The states at the Fermi level are averaged over about 0.1 eV.", "The formation energy is relative to hcp Y (ferromagnetic in r²SCAN, unlike the real metal; the moments lower that metal by about 40 meV per Y atom), ω-Zr (lower in r²SCAN than its usual form) and α-Ga.", "Our list of phases has no other structure of this formula, so none was compared."], "values": {"formation_energy_eV_per_atom": -0.622, "energy_above_hull_meV_per_atom": 123, "cohesive_energy_eV_per_atom": 4.46, "band_gap_eV": 0.0, "states_at_fermi_level_per_eV_per_atom": 0.72, "unenhanced_sommerfeld_coefficient_mJ_per_K2_per_mol_of_atoms": 1.69, "density_g_per_cm3": 6.56, "volume_Å3_per_atom": 19.89, "magnetic_order": "none", "dimensions_of_bonding": 3, "is_polar": false, "nearest_neighbours_Å": {"Ga–Ga": 2.63, "Zr–Ga": 2.89, "Y–Ga": 2.98}, "neighbours": {"Y": "12 Ga (4 at 2.98 and 8 at 3.50 Å) and 8 Zr at 3.73 Å", "Zr": "8 Ga at 2.89 Å, 2 Zr at 2.97 Å and 4 Y at 3.73 Å", "Ga": "4 Ga (2 at 2.63 and 2 at 3.18 Å), 4 Zr at 2.89 Å and 3 Y (1 at 2.98 and 2 at 3.50 Å)"}, "lowest_mixture_of_other_formulas": [{"formula": "ZrGa", "space_group": "I4_1/amd", "share_of_atoms": 0.571, "formation_energy_eV_per_atom": -0.724, "structure_is_from": "the Materials Project"}, {"formula": "YGa2", "space_group": "P6/mmm", "share_of_atoms": 0.429, "formation_energy_eV_per_atom": -0.773, "structure_is_from": "the Materials Project"}], "energy_above_that_mixture_meV_per_atom": 123}, "structure": {"cell": {"a": 6.846, "c": 5.941}, "sites": [["Y", "2a", 0, 0, 0], ["Zr", "4d", 0, 0.5, 0.25], ["Ga", "8h", 0.308, 0.308, 0]], "relaxed_in": "r²SCAN", "before_relaxation": {"source": "a calculated one from the Alexandria database", "space_group": "I4/mmm", "cell": {"a": 6.897, "c": 5.948}, "sites": [["Y", "2a", 0, 0, 0], ["Zr", "4d", 0, 0.5, 0.25], ["Ga", "8h", 0.3066, 0.3066, 0]]}}, "notes_on_the_results": {"notes": ["The relaxed crystal is itself among the listed phases, one built by analogy.", "No lower state came from starting with parallel or opposed spins."]}, "run_times": {"relaxation_and_ground_state": ["The learned potential PET-MAD, first guess at the structure, which DFT may not use (7 atoms): 11 s on 4 vCPUs (AMD EPYC).", "r²SCAN single point, 14 runs: from 9 s (7 atoms, 6×6×6 k-mesh, light settings) to 48 s (14 atoms, 108 k-points, spin-polarised, light settings) on 4 vCPUs (Intel Xeon), summing to 5.7 min.", "r²SCAN single point, 2 runs (14 atoms, 108 k-points, spin-polarised, light settings): 9 to 15 s each on 16 vCPUs.", "r²SCAN relaxation (7 atoms, 256 k-points, 5 steps): 15 s on 4 vCPUs (Intel Xeon).", "r²SCAN single point with band energies (7 atoms, 7×7×7 k-mesh, bands at 150 k-points): 27 s on 4 vCPUs (Intel Xeon).", "Together these used 33 vCPU-minutes."]}}